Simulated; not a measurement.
{"material": "amorphous La₅₄Y₂₄Al₂₂ oxynitride with 39% N", "nominal_atomic_percent": {"Al": 9.76, "La": 23.94, "N": 21.71, "O": 33.95, "Y": 10.64}, "how_its_cells_were_made": "The learned potential PET-MAD-S 1.6 cooled 6 melts of about 97 atoms (starting temperature 3600 to 4300 K) at 80 to 96 K/ps, with its pressure corrected to DFT's, to 45% of their starting temperature, and then to 300 K in a few ps. VASP, in r²SCAN+rVV10 without spin, then relaxed each glass's atoms and volume at 0 K. Springs kept the hot anions from pairing. So fast a quench leaves more disorder than a real glass has, and the composition may really crystallise or unmix.", "cell": "Number 6 of 6. One cell's values scatter about the glass's.", "atoms_in_the_cell": {"Al": 10, "La": 24, "N": 22, "O": 33, "Y": 10}, "structure": {"method": "A learned potential's quench, last relaxed in r²SCAN+rVV10 by our DFT code.", "cubic_cell_side_angstrom": 11.795, "positions_angstrom": {"Al": [[2.6, 11.48, 10.96], [6.46, 2.5, 8.63], [5.67, 5.25, 10.71], [6.41, 3.07, 11.6], [4.46, 8.51, 7.61], [4.22, 11.01, 5.51], [2.62, 5.88, 9.31], [3.29, 1.24, 0.99], [8.38, 3.54, 6.56], [10.73, 2.35, 4.0]], "La": [[4.69, 6.63, 3.86], [0.94, 8.25, 9.76], [6.9, 11.36, 7.84], [10.81, 5.67, 0.49], [4.87, 5.21, 7.38], [2.81, 6.21, 0.52], [2.08, 7.05, 6.2], [2.4, 9.33, 2.2], [8.49, 5.55, 9.09], [5.21, 2.35, 5.58], [8.31, 8.87, 10.09], [2.2, 11.57, 7.79], [10.43, 5.28, 5.52], [7.25, 7.61, 6.11], [5.74, 9.87, 2.79], [1.62, 4.35, 3.32], [3.44, 2.57, 9.83], [7.8, 0.76, 4.46], [11.72, 3.72, 9.13], [7.13, 6.81, 1.04], [8.42, 3.54, 2.37], [11.64, 1.88, 0.89], [10.28, 9.26, 7.1], [4.67, 8.83, 10.86]], "N": [[9.02, 5.89, 2.19], [9.45, 11.2, 5.61], [3.68, 11.17, 0.67], [6.85, 11.69, 2.37], [3.88, 4.27, 5.43], [9.29, 3.08, 4.96], [4.92, 7.29, 6.25], [10.52, 3.57, 11.19], [6.95, 7.89, 3.67], [1.12, 5.85, 10.38], [6.14, 4.71, 0.69], [7.41, 2.06, 7.09], [0.37, 1.81, 5.07], [9.88, 4.28, 7.61], [2.78, 2.18, 2.49], [6.66, 3.89, 9.86], [4.71, 2.21, 0.17], [7.67, 1.97, 0.5], [9.94, 1.04, 2.86], [10.24, 0.49, 11.54], [3.35, 0.85, 5.86], [3.28, 7.52, 8.7]], "O": [[8.55, 7.67, 8.09], [9.01, 6.79, 11.06], [3.62, 5.1, 2.41], [0.88, 5.03, 5.53], [9.66, 9.78, 2.37], [6.43, 2.96, 3.59], [10.52, 1.58, 8.85], [0.96, 10.9, 2.96], [6.69, 9.9, 11.63], [4.83, 2.76, 7.97], [3.69, 0.13, 9.63], [2.64, 7.61, 3.95], [8.86, 10.74, 8.68], [9.7, 7.55, 5.31], [1.64, 2.09, 8.3], [5.98, 11.23, 5.53], [1.97, 1.31, 11.52], [0.97, 5.92, 1.76], [6.19, 6.91, 10.49], [1.32, 10.68, 10.08], [2.39, 8.43, 11.74], [3.64, 9.87, 6.77], [2.44, 4.76, 7.96], [10.63, 9.12, 9.76], [6.67, 1.07, 9.69], [5.84, 9.25, 8.5], [11.2, 3.54, 2.73], [0.45, 8.05, 7.31], [3.97, 5.09, 10.25], [3.68, 10.59, 3.88], [7.33, 5.1, 6.67], [11.71, 11.17, 7.52], [4.73, 7.88, 1.41]], "Y": [[4.83, 3.36, 2.19], [10.76, 10.99, 3.77], [10.55, 1.09, 6.73], [2.04, 3.17, 6.4], [9.11, 7.86, 3.28], [8.82, 11.61, 1.31], [5.96, 0.27, 0.08], [9.01, 2.0, 10.46], [2.12, 0.67, 3.97], [10.98, 11.32, 9.7]]}}, "density": {"method": "The volume that VASP's r²SCAN+rVV10 gave after the learned potential's quench.", "known_error": "It was 4% from the measured density (root mean square) in 45 oxide glasses and dense films.", "g_per_cm3": 5.39}, "thermal_conductivity": {"method": "Calculated by the harmonic theory of Allen and Feldman, in r²SCAN+rVV10 without spin, by our plane-wave PAW DFT code. That relaxed the cell's atoms again at its volume, to 0.003 eV/Å, and found its force constants by perturbation theory, at 500 eV and Γ. They were interpolated to 4×4×4 wavevectors, with the long-ranged forces of the Born charges. A mode's diffusivity sums its couplings to the others by the heat flux, and we gave that sum's delta function a Gaussian's standard deviation of 0.95 meV, which is four spacings of the lower half of the modes. The modes have Bose–Einstein statistics, and the structure is frozen at every temperature. Anharmonicity, the long free paths of sound waves, any electrons' heat and a film's interfaces are left out.", "known_error": "It usually reads low, and it failed its check on films. For about 55 bulk oxide glasses at room temperature, it gave a median 0.8 of the measured value, and 0.65 to 1.1 for eight in ten. About a quarter of those were measured as diffusivities, which we multiplied by our own heat capacities. For 19 oxide and nitride films the median was 0.8 too, but that range was 0.5 to 1.6, and it predicted the changes between one laboratory's films no better than assuming none. In–Zn and In–Ga–Zn oxides read 0.45 to 0.75, and no oxide of Hf or Zr could be checked. Other temperatures are nearly unchecked, and the cold values can be much lower still, as Si₃N₄'s was at 100 K.", "at_300_k_w_per_m_k": 0.702, "along_x_y_and_z_at_300_k_w_per_m_k": [0.706, 0.658, 0.741], "by_temperature_w_per_m_k": {"100 K": 0.386, "150 K": 0.515, "200 K": 0.603, "250 K": 0.662, "300 K": 0.702, "400 K": 0.75, "500 K": 0.775, "600 K": 0.79}}, "dielectric_response": {"method": "Perturbation theory in r²SCAN+rVV10 by our DFT code, on a shifted 2×2×2 mesh, with the ions' part from the harmonic modes at Γ. One soft mode can dominate that part in a cell.", "known_error": "These weren't themselves checked against measurements. In 356 oxide cells both constants were a median 2% above those of a method in VASP, whose static constant erred by about 25% against measured oxides. That one was 1.6 to 1.8 times too high for five of nine films with much La or Zr, and only 0.4 to 0.6 of the four highest measured constants, those of Nb₂O₅, SrTa₂O₆, LaLuO₃ and a bismuth borate.", "electronic_dielectric_constant": 4.93, "static_dielectric_constant": 22.2, "mean_born_charges_e": {"Al": 2.43, "La": 3.96, "N": -3.05, "O": -2.62, "Y": 3.4}}, "run_times": ["r²SCAN+rVV10 relaxation, perturbation theory with a field and Allen–Feldman sums in our DFT code (99 atoms): 638 s on 16 vCPUs (AMD EPYC)."]}